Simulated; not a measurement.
{"formula": "KSb", "space_group": "P2_1/c", "property": "the gap and the moments in a hybrid functional", "method": {"name": "a hybrid functional, starting from the crystal as relaxed in r²SCAN+rVV10", "program": "dft", "settings": {"hybrid": "r2SCAN0"}, "run_in": "r²SCAN0", "as_run": ["The DFT code calculated the crystal as relaxed in r²SCAN+rVV10, with no atom moved, in r²SCAN0, which has 25% exact exchange at every range, with the rest of exchange and correlation from r²SCAN."], "in_general": "Bands and any moments are made self-consistent in the hybrid from the ground state's magnetic order, with atoms held and without spin–orbit coupling. The less a crystal screens, the more exact exchange it needs. In our tests against 125 nonmagnetic solids' measured gaps, HSE06 was mostly nearer where PBE0 gave under 5 eV, which averaged 0.5 too wide. PBE0 was nearer above. Beyond 6.5 eV both fell short. The DFT code gives the levels and the moments, and our own scripts find the band edges among them."}, "notes": ["The DFT code calculated the crystal as relaxed in r²SCAN+rVV10, with no atom moved, in r²SCAN0, which has 25% exact exchange at every range, with the rest of exchange and correlation from r²SCAN."], "structure": {"cell": {"a": 7.149, "b": 6.932, "c": 13.352, "beta": 115.02}, "sites": [["K", "4e", 0.2205, 0.0992, 0.3313], ["K", "4e", 0.2403, 0.6675, 0.5325], ["Sb", "4e", 0.3175, 0.1677, 0.6217], ["Sb", "4e", 0.3207, 0.5995, 0.2869]], "relaxed_in": "r²SCAN+rVV10", "starting_structure": "a measured one from the Crystallography Open Database"}, "values": {"band_gap_by_r²SCAN0_in_eV": 2.0}, "notes_on_the_results": {"notes": ["Band gap (r²SCAN0): 2.00 eV, indirect, from a point near k = (0.12, 0, 0.25) to a point near k = (0.25, 0, −0.06). At their nearest, the two edges' k-points lie 0.15 Å⁻¹ apart. The least direct gap is 2.02 eV, at a point near k = (0.23, 0, −0.01). r²SCAN+rVV10's own gap is 0.94 eV, and its least direct gap is 0.96 eV. Here k is in the reciprocal axes of the conventional cell."]}, "run_times": {"this_calculation": ["r²SCAN0 single point (16 atoms, 24 k-points): 20 s on 32 vCPUs (AMD EPYC).", "r²SCAN0 single point with band energies (16 atoms, 24 k-points, bands at 6 k-points): 35 s on 32 vCPUs (AMD EPYC).", "Together these used 29 vCPU-minutes."]}}